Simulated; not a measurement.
{"formula": "CaCoIr", "space_group": "Imma", "property": "magnetic moments under pressure", "method": {"name": "r²SCAN, from cells of slightly less and more volume with the shape and atoms relaxed, at 0 K", "program": "dft", "known_error": "In our tests of r²SCAN on three strongly magnetic metals, the net moment's fall with pressure was within 12% of the measured one in two of them, but three times too small in YFe₂, and in 29 crystals whose d ln m/d ln V was 1 or more, another meta-GGA found no magnetic order in half, and typically differed by a factor of two in the rest."}, "notes": ["The values leave out spin–orbit coupling.", "The remaining notes are on the crystal's structure and ground state.", "r²SCAN puts the magnetic metals Cr, Fe and Co too low in energy beside many of their compounds, so one that has been made can seem unstable, most of all where that element is among its competing phases.", "r²SCAN can give a metal moments that are too large, or that the real one lacks, and can choose the wrong order."], "values": {"log_moment_slope_with_log_volume": 0.84, "hydrostatic_bulk_modulus_GPa": 120}, "structure": {"cell": {"a": 5.301, "b": 5.379, "c": 7.114}, "sites": [["Ca", "4e", 0, 0.25, 0.627], ["Co", "4c", 0.25, 0.25, 0.25], ["Ir", "4a", 0, 0, 0]], "relaxed_in": "r²SCAN", "starting_structure": "a calculated one from the Alexandria database"}, "ground_state": {"method": "r²SCAN", "program": "dft", "energy_above_hull_meV_per_atom": 37, "magnetic_order": "antiferromagnetic"}, "notes_on_the_results": {"notes": ["With 2% less and more volume (steps of 0.02 in ln V), and the shape and atoms relaxed, in the same magnetic order, the pressure changes by +2.51 and −2.29 GPa, which is a bulk modulus of 120 GPa. Each 1% of volume changes a by 0.44%, b by 0.22% and c by 0.34%.", "The integral of the spin density's size, which is 0.71 μB per atom, changes by −1.73% when squeezed and by +1.64% when stretched, so d ln m/d ln V is 0.84."]}, "run_times": {"this_property": ["r²SCAN relaxation in a fixed cell, 6 runs (6 atoms, 10×10×10 k-mesh, spin-polarised): from 18 s (1 step) to 51 s (3 steps) on 16 vCPUs, summing to 3.8 min."]}}